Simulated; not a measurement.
{"formula": "Zn2IBr3", "space_group": "Pmm2", "property": "band gap", "method": {"name": "HSE06, without phonons or spin–orbit coupling, but for the values that name the coupling", "program": "dft", "known_error": "In our tests on 31 oxides and halides of Zn, Cd, Ga, In, Ge, Sn or Sb, HSE06's gap was nearly always narrower than the measured one, by 0.55 eV on average."}, "notes": ["The change that spin–orbit coupling makes to the gap is from HSE06 made self-consistent with it.", "Coordinates of k are in the reciprocal axes of the conventional cell."], "structure": {"cell": {"a": 3.902, "b": 3.973, "c": 11.589}, "sites": [["Zn", "1a", 0, 0, 0], ["Zn", "1d", 0.5, 0.5, 0.4813], ["I", "1b", 0, 0.5, 0.8568], ["Br", "1b", 0, 0.5, 0.3574], ["Br", "1c", 0.5, 0, 0.1256], ["Br", "1c", 0.5, 0, 0.6033]], "relaxed_in": "r²SCAN+rVV10", "starting_structure": "a calculated one from the Open Quantum Materials Database"}, "values": {"band_gap_eV": 3.01, "gap_type": "indirect", "valence_top_at": "zone-boundary point k = (0, 0.5, 0)", "conduction_bottom_at": "Γ", "least_direct_gap_eV": 3.29, "least_direct_gap_at": "Γ", "band_gap_with_spin_orbit_eV": 2.96, "least_direct_gap_with_spin_orbit_eV": 3.13}, "ground_state": {"method": "r²SCAN+rVV10", "program": "dft", "energy_above_hull_meV_per_atom": 12, "band_gap_eV": 2.34, "band_gap_with_spin_orbit_eV": 2.31, "magnetic_order": "none"}, "run_times": {"this_property": ["HSE06 single point with band energies, 2 runs (6 atoms): 7 s (18 k-points, bands at 1 k-point) and 20 s (50 k-points, bands at 4 k-points) on 16 vCPUs (Intel Xeon).", "HSE06+SOC single point with band energies (6 atoms, 18 k-points, bands at 1 k-point): 20 s on 16 vCPUs (Intel Xeon).", "Together these used 13 vCPU-minutes."]}}